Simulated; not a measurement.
{"formula": "Ba3Ga4O9", "space_group": "P-1", "property": "orbital make-up of the electronic states", "method": {"name": "r²SCAN, with Löwdin's projections of the states", "program": "our DFT code", "known_error": "In our tests on 61 crystals, our DFT code and VASP agreed within 0.05 eV on a centre and 1 point on a share nine times in ten, but another choice of orbitals often changes a share by 10 to 60% of itself, and typically moves a centre by 0.1 eV, or by 0.3 for an early metal's d and 0.7 for a metal's p."}, "notes": ["Our DFT code projects the states on free atoms' orbitals, made orthogonal by Löwdin's method, and our own script averages over energy, so counts and shares are approximate.", "A shell's centre is the mean energy of the middle 80% of its filled states, over all its element's atoms, and its marks are the means around their 10% and 90% points. Its count includes its share of the bonds, so a formally empty shell has one too.", "What a shell has below the lowest energy that is counted, as in the 2s bands of N, O and F, is left out, so its count can be short.", "Energies are from the valence-band top, and states are counted down to −12 eV, or −17 for Ba 5p and Ga 4s. A shell may have gaps between its marks, so its centre is a mean and needn't be a level. Weight in a distant band can pull a mark far out, and the centre too.", "The shares of the highest filled and the lowest empty state are means over any states that are degenerate with them. Those within 0.3 eV can differ, since a flatter band nearby can outweigh that state.", "The empty d shell of Ba is projected on for the shares, and not for the counts.", "The d shell of Ba is wide enough to take in part of the neighbours' states, so its weight in the filled states can be too high.", "These states are calculated without spin–orbit coupling, which would split Ba 5p.", "The remaining notes are on the crystal's structure and ground state.", "The gap in r²SCAN is typically 20 to 30% too narrow, by our tests."], "caution": "Some of these results are doubtful; see the notes after them.", "structure": {"cell": {"a": 7.036, "b": 8.292, "c": 9.959, "alpha": 85.29, "beta": 73.96, "gamma": 73.74}, "sites": [["Ba", "2i", 0.053, 0.0558, 0.1884], ["Ba", "2i", 0.1789, 0.5629, 0.1584], ["Ba", "2i", 0.2962, 0.2181, 0.4654], ["Ga", "2i", 0.2592, 0.7321, 0.433], ["Ga", "2i", 0.3325, 0.5581, 0.7288], ["Ga", "2i", 0.407, 0.1803, 0.8032], ["Ga", "2i", 0.4356, 0.8171, 0.9127], ["O", "2i", 0.0348, 0.7996, 0.3651], ["O", "2i", 0.1925, 0.7173, 0.6246], ["O", "2i", 0.2211, 0.3786, 0.7754], ["O", "2i", 0.2638, 0.0286, 0.8887], ["O", "2i", 0.2846, 0.6718, 0.8927], ["O", "2i", 0.3048, 0.235, 0.1973], ["O", "2i", 0.3912, 0.5146, 0.361], ["O", "2i", 0.4122, 0.7927, 0.1027], ["O", "2i", 0.428, 0.8799, 0.3788]], "relaxed_in": "r²SCAN", "starting_structure": "a calculated one from the Materials Project"}, "values": {"filled_shells": {"Ba 5p": {"electrons_per_atom": 5.9, "centre_eV": -10.2, "lower_mark_eV": -10.5, "upper_mark_eV": -9.3}, "Ga 4s": {"electrons_per_atom": 0.5, "centre_eV": -4.97, "lower_mark_eV": -8.6, "upper_mark_eV": -3.4}, "Ga 4p": {"electrons_per_atom": 0.8, "centre_eV": -2.75, "lower_mark_eV": -5.6, "upper_mark_eV": -1.4}, "O 2p": {"electrons_per_atom": 5.1, "centre_eV": -1.54, "lower_mark_eV": -4.2, "upper_mark_eV": -0.3}}, "shares_within_0.3_eV_of_the_valence_band_top_percent": {"O 2p": 90, "Ba 5d": 4, "Ga 4p": 1, "the rest": 5}, "shares_within_0.3_eV_of_the_conduction_band_bottom_percent": {"Ga 4s": 14, "O 2p": 8, "Ba 5d": 3, "Ga 4p": 1, "the rest": 75}, "shares_of_the_highest_filled_state_percent": {"O 2p": 90, "Ba 5d": 4, "the rest": 5}, "shares_of_the_lowest_empty_state_percent": {"Ga 4s": 14, "O 2p": 5, "Ba 5d": 2, "Ga 4p": 1, "the rest": 79}}, "ground_state": {"method": "r²SCAN", "program": "our DFT code", "energy_above_hull_meV_per_atom": 0, "magnetic_order": "none"}, "notes_on_the_results": {"notes": ["The highest energy at which Ba 5p holds most of the states is −9.77 eV, and the next band begins 3.70 eV above that.", "The rest of the states lies in shells that aren't named, such as most elements' outer s, or in no orbital, as between the atoms. At the conduction-band bottom it is so large that the named shells are a poor description. Most metals' empty p shells aren't projected on, so their neighbours' counts and shares take in part of that weight."]}, "run_times": {"this_property": ["Our DFT code, r²SCAN single point with density of states, 2 runs (32 atoms, 48 k-points, 378-point k-mesh for the density of states): 2.2 to 2.3 min each on 16 vCPUs (AMD EPYC).", "Of these, the runs added for the analysis of the shells (methods run: r²SCAN) used 36 vCPU-minutes.", "Of these, the runs added for the analysis of the band edges (methods run: r²SCAN) used 35 vCPU-minutes.", "A calculation may also rest on runs that weren't added for it."]}}